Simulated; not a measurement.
{"formula": "FeGa2TeO8", "space_group": "Cmmm", "property": "plasma frequency and Fermi velocity", "method": {"name": "r²SCAN+U (U = 2.5 eV on Fe)", "program": "The DFT code and BoltzTraP2 26.3.1", "known_error": "In our tests on 28 metals, its plasma frequencies missed the measured ones by 13% in the median and were mostly too high, most of all in the magnets Fe and FeSn, at 1.7 and 2.6 times the measured."}, "notes": ["BoltzTraP2 interpolated the bands from 384 irreducible k-points. The sums over the Fermi surface are at 300 K, without spin–orbit coupling. The plasma frequency is Drude's, unscreened. All electrons are taken to have one mean free path λ, which isn't calculated. Correlations that make electrons heavier are left out.", "These figures depend on the U, and this method can leave a real Mott insulator metallic.", "These are the figures of the magnetic order that is given, and can change much with that order.", "The remaining notes are on the crystal's structure and ground state.", "r²SCAN+U can choose the wrong magnetic order, or give one to a crystal that really has none."], "caution": "Some of these results are doubtful; see the notes after them.", "structure": {"cell": {"a": 6.261, "b": 6.53, "c": 6.051}, "sites": [["Fe", "2a", 0, 0, 0], ["Ga", "4l", 0, 0.5, 0.2462], ["Te", "2d", 0, 0, 0.5], ["O", "4g", 0.301, 0, 0], ["O", "4h", 0.3046, 0, 0.5], ["O", "8n", 0, 0.1928, 0.2585]], "relaxed_in": "r²SCAN+U (U = 2.5 eV on Fe)", "starting_structure": "a calculated one from the Alexandria database"}, "values": {"plasma_frequency_eV": 1.93, "rms_fermi_velocity_1e5_m_per_s": 2.85, "resistivity_times_mean_free_path_1e-16_ohm_m2": 49.6, "lowest_plasma_frequency_eV": 0.52, "highest_plasma_frequency_eV": 3.18, "resistivity_times_mean_free_path_along_best_axis_1e-16_ohm_m2": 22.5, "resistivity_times_mean_free_path_along_worst_axis_1e-16_ohm_m2": 219}, "ground_state": {"method": "r²SCAN+U", "program": "dft", "energy_above_hull_meV_per_atom": 83, "magnetic_order": "antiferromagnetic", "kind_of_order_is_decided_in_this_method": false}, "notes_on_the_results": {"notes": ["The plasma frequency is 3.18 eV along a, 0.91 along b and 0.52 along c, with a root mean square of 1.93. On their own k-mesh, these sums have 0.18 states per eV and atom at the Fermi level.", "The resistivity times λ is 22.5 × 10⁻¹⁶ Ω m² along a, 86.1 along b and 219 along c, with a harmonic mean of 49.6.", "Its free electrons move almost only along one direction. Such a metal often opens a gap by a Peierls distortion, which needs a larger cell or less symmetry than the relaxation allows.", "The remaining notes are on the crystal's structure and ground state.", "The magnetic order is undecided, since the lowest states are too close to rank with confidence.", "The ground state's Fermi level lies about 1.2 eV below a gap of about 1.0 eV, with 2 holes between them for every 24 atoms.", "The crystal comes out as a metal with its U, which suits insulators: a U favours moments, and an order of charges or orbitals that would open a gap can be missed."]}, "run_times": {"this_property": ["r²SCAN+U single point with band energies, 5 runs (24 atoms, 384 k-points, spin-polarised): from 29 s (bands at 62 k-points) to 86 s (bands at 320 k-points) on 16 vCPUs (AMD EPYC), summing to 5.1 min.", "BoltzTraP2, band interpolation and Boltzmann transport, 3 runs (24 atoms, 14 bands): from 4 s (62 irreducible k-points) to 6 s (384 irreducible k-points) on 4 vCPUs (AMD EPYC), summing to 15 s.", "Together these used 82 vCPU-minutes."]}}